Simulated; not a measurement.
{"title": "the first reaction of F₂ near the Si–Ge dimer bond of (*Ge)₂(*GeH)SiH, on Si(100)-(2×1), with one H on each dimer atom", "sort": "an etchant's first reaction at a bond", "process": "chemical etching, by neutral molecules or atoms in a vacuum, with no ions, light or solvent", "equation": "the surface + F₂(g) → F (on a further Si50 and a further Si53) + F (on the site's own Si49), with the surface's Si50–Si53 parted", "notation": "A star marks an atom that is bound to the rest of the solid, a dot a dangling bond, and (g) one molecule or atom in the gas.", "surface": "Si(100)-(2×1), with one H on each dimer atom. Ge took the place of three of the Si atoms that bind the reacting atom to the solid.", "molecules": ["F₂, fluorine"], "method": {"slab": "The slab was cut from the bulk crystal, with 7 atomic layers and an H-capped back. The lowest 2 layers and their H are held. For this record DFT relaxed all but the 32 held atoms of the slab's 80 (Ge₃Si₅₃H₂₄), in a periodic cell of 10.87 by 10.87 Å at 90° (1.18 nm²) that is 25 Å high.", "dft": "Plane-wave PAW DFT, with a cutoff of 570 eV (around which the plane waves fade out), a 2×2 mesh of k-points shifted from Γ by 0.5 and 0.5 of a step, Gaussian smearing of 0.01 eV and a dipole correction. Each gas is one molecule in a box, at the same cutoff. Structures were converged on r²SCAN+rVV10's own forces, to 0.03 eV/Å unless a doubt says otherwise, by our optimiser, in which a learned potential only chooses the next point. Each energy is then a single point with a search for lower electronic states, magnetic ones included. The values in HSE06-D3(BJ), rev-vdW-DF2, RPBE and ωB97M-V are such single points on r²SCAN+rVV10's structures, and not those methods' own minima or saddles. RPBE has no dispersion term, so can put a state that dispersion binds, as it does a large adsorbed molecule, far too high.", "search": "Paths were searched with the potential PET-MAD (PET-MAD-S 1.6, learned from r²SCAN without spin), with D3(BJ) added. From 3 choices of reacting atoms it relaxed 80 poses with the bonds half made, tried to climb from 16 of them to saddles, and drove the bonds from 10 other starts, and found 10 paths, repeats included. The choices were of these sorts: end on; side on. One of the lowest paths was then tried in DFT. A lower path, or another reaction altogether, may exist. Any barrier between the gas and the path's start wasn't searched for in DFT. Beside those counts, a second search from 40 new starts, with another learned potential, offered DFT no further path. Paths that begin after some other reaction were refused.", "zero_point_terms": "They are harmonic, from the vibrations of 12 atoms at and around the reacting bonds, with all the others held.", "warnings": "The optimiser's points go through the program's interface for dynamics, which can warn of a trajectory's energy whenever the search jumps to an unrelated structure. A real change of electronic state at a given structure shows against its single point, and is then listed as a doubt."}, "known_errors": ["Where 17 saddles from the same search were set against experiments, mostly for small molecules on silicon and metals, r²SCAN+rVV10's energy from the gas was off by 0.38 eV on average (70% of their mean size), and too low in 16. Against seven measured activation energies of eliminations from silanes, halodisilanes and germanes in the gas, r²SCAN+rVV10 with zero-point terms was off by 0.18 eV on average (8%), and missed our mark on the changes between like reactions (0.28 eV off, or about 100% of their mean size). On those molecules ωB97M-V (7%) and CCSD(T) (5%) met our marks. The highest step of one atom's removal didn't predict the measured activation energies of eight whole etches of Si and SiO₂, and missed our mark. Three of those, all by halogens or their atoms, had a stage for which no path to a stable product was found, and the other five were off by 0.8 eV on average (about 80%).", "In a random 44 steps with a whole barrier, a harder search from another seed moved that by a mean 0.04 eV (3%), and lowered no highest saddle by over 0.05 eV, but in two it found only a barrier 0.3 or 0.5 eV (5 or 48%) higher. Of eight with a partial or stray path, it lowered one by 1.05 eV (75% of those barriers' mean). Of 11 with no barrier, it gave a saddle in one. ", "Energies are electronic ones, extrapolated to no smearing, with no zero-point, thermal or entropy terms and no spin–orbit coupling. They hold for this slab and coverage, and the slab's size wasn't varied for this case.", "Only this bond was searched, so the etchant may react more easily at another. "], "doubts": ["This is the flat monohydride, whereas a wafer that was last cleaned in HF is rougher and richer in H.", "Some of these results are doubtful; see the notes after them."], "reacting_bonds": {"mechanism_searched": "A search for the cleavage of just this bond found no path from the whole etchant and surface. So this one asked only for one F–F bond's parting beside it, and the equation tells what followed.", "how_the_search_began": "side on", "bonds_to_break": ["F81–F82"], "pairs_that_the_search_drew_together": ["Si49–F81", "Ge52–F82"], "bonds_free_to_break_or_stay": ["Si49–Ge52"]}, "outcome": "No barrier was found along this path. DFT followed it downhill to the reacted state. It starts 0.09 eV below the reactants apart, with the gas's nearest atom 2.7 Å from one of the surface's.", "values": [{"quantity": "barrier from the path's start to its end", "definition": "No saddle was found, in r²SCAN+rVV10. The other methods didn't test that.", "eV": {"r²SCAN+rVV10": 0.0}}, {"quantity": "reaction energy", "definition": "The energy of the path's end less that of the reactants apart. It's negative where the step releases energy. The product is the minimum in which this path ends, and may not be the lowest.", "eV": {"r²SCAN+rVV10": -6.14, "HSE06-D3(BJ)": -5.87, "rev-vdW-DF2": -5.92, "RPBE": -5.23, "ωB97M-V": -6.23}, "agreement": "The slab's 4 methods with dispersion agree on the sign, and span 0.36 eV, or 6% of r²SCAN+rVV10's value. RPBE, without dispersion, has the same sign as r²SCAN+rVV10.", "zero_point_term_to_add_eV": {"r²SCAN+rVV10": 0.06}}], "states": {"about": "All of these are r²SCAN+rVV10's, unless a key names another method. An atom's number is its place in the cell, and a bonded neighbour is any atom within about 1.3 times the sum of the covalent radii, which at a saddle can be a mere contact. Energies count from the surface before the step, with any arriving gas far away. Stiff vibrations are the harmonic ones above 1300 cm⁻¹, of the atoms around the reacting bonds alone. Bader's charges are left out where their basins were doubtful, and on a slab with covalent bonds between like atoms, where their signs can mislead. Löwdin's are on another scale, and are too positive by the electrons that their orbitals miss, as their mean shows. A slab's gap and edges are those of the whole thin slab at its k-points, surface states and underside included, so they aren't the material's own. Those points omit Γ, so they can overstate even the slab's gap, and serve only to compare states. Where a molecule has no bound empty level, its LUMO is a state of its box. The dipole is the whole cell's, and is positive where its positive end is on top.", "in_order": [{"state": "the surface before the step", "is": "a minimum", "lengths_Å": {"Si49–Ge52": 2.44}, "stiff_vibrations_per_cm": [2065, 2163], "bonded_neighbours_Å": {"Si49": "H73 1.49, Ge48 2.38, Ge41 2.38, Ge52 2.44", "Ge52": "H76 1.54, Si43 2.39, Si44 2.39, Si49 2.44"}, "loewdin_charges_e": {"Si49": 0.23, "Ge52": 0.02, "mean of all atoms": 0.04}, "gap_eV": {"r²SCAN+rVV10": 1.69, "HSE06-D3(BJ)": 2.12}, "band_edges_from_the_vacuum_eV": {"r²SCAN+rVV10": {"highest_filled": -5.19, "lowest_empty": -3.5}, "HSE06-D3(BJ)": {"highest_filled": -5.43, "lowest_empty": -3.31}}, "dipole_e_Å": 0.04}, {"state": "the arriving gas", "is": "a molecule of F₂", "lengths_Å": {"F81–F82": 1.4}, "bonded_neighbours_Å": {"F81": "F82 1.40", "F82": "F81 1.40"}, "loewdin_charges_e": {"F81": 0.02, "F82": 0.02, "mean of all atoms": 0.02}, "homo_lumo_gap_eV": {"r²SCAN+rVV10": 4.73, "HSE06-D3(BJ)": 7.19}}, {"state": "the path's start", "is": "no minimum, but the point from which DFT's free relaxation began, as the potential's search placed it", "energy_eV": -0.09, "lengths_Å": {"F81–F82": 1.46, "Si49–F81": 3.58, "Ge52–F82": 3.61, "Si49–Ge52": 2.44}}, {"state": "the path's end", "is": "a minimum", "energy_eV": -6.14, "lengths_Å": {"F81–F82": 2.68, "Si49–F81": 3.85, "Ge52–F82": 2.95, "Si49–Ge52": 2.45}, "stiff_vibrations_per_cm": [2056, 2158], "bonded_neighbours_Å": {"Si49": "H73 1.49, F82 1.69, Ge41 2.42, Ge52 2.45, Ge48 2.65", "Ge52": "H76 1.54, Si43 2.38, Si44 2.41, Si49 2.45", "F81": "Si53 1.79, Si50 1.81", "F82": "Si49 1.69"}, "loewdin_charges_e": {"Si49": 0.71, "Ge52": 0.01, "F81": -0.4, "F82": -0.53, "mean of all atoms": 0.04}, "gap_eV": {"r²SCAN+rVV10": 1.23, "HSE06-D3(BJ)": 1.65}, "dipole_e_Å": -0.06, "other_bonds_since_the_reactants": "Si49–F82, Si50–F81 and Si53–F81 formed, and Si50–Si53 parted"}]}, "structures": {"about": "Positions in Å of the reacting groups and the atoms that hold them, with the vacuum along +z. The minima and saddles are r²SCAN+rVV10's. The slab is periodic in its plane, so two bonded atoms may be printed a cell apart.", "the path's start": "Ge41 4.15 6.73 13.76; Si43 3.99 1.42 13.73; Si44 6.74 4.16 13.73; Ge48 1.42 4.01 13.76; Si49 3.22 4.93 15.02; Si50 5.98 7.66 14.98; Ge52 4.95 3.20 15.00; Si53 7.67 5.94 14.96; H73 2.82 5.33 16.39; H76 5.39 2.76 16.40; F81 4.65 4.63 18.30; F82 3.63 3.58 18.34", "the path's end": "Ge41 4.04 6.72 13.80; Si43 3.98 1.40 13.70; Si44 6.70 4.08 13.73; Ge48 1.61 4.13 13.88; Si49 3.52 5.05 15.47; Si50 5.64 8.06 14.94; Ge52 4.95 3.11 15.05; Si53 8.01 5.61 14.91; H73 2.44 5.11 16.50; H76 5.53 2.57 16.37; F81 6.90 6.89 15.52; F82 4.71 5.68 16.48"}, "notes_on_the_results": {"doubts": ["By the path's end, Si50–Si53 parted too. The search didn't ask for that, and the energies include it."]}, "run_times": ["r²SCAN+rVV10 relaxation, with the learned potential PET-MAD choosing the steps, 6 runs (80 to 82 atoms): 36 to 132 s each on 16 vCPUs (AMD EPYC, Intel Xeon).", "r²SCAN+rVV10 single point, with a search for lower electronic states, 8 runs (80 to 82 atoms): 78 to 363 s each on 16 vCPUs (AMD EPYC, Intel Xeon).", "search for the step's paths with the learned potential PET-MAD and D3(BJ), 2 runs (82 atoms): 423 to 3,276 s each on 16 vCPUs (AMD EPYC, Intel Xeon).", "starts for a second search with the learned potential PET-MAD and D3(BJ), 2 runs (82 atoms): 299 to 351 s each on 8 vCPUs (AMD EPYC).", "searches for saddles and their ends with a learned potential, and not DFT, 2 runs (82 atoms): 16 to 108 s each on one shared H100.", "r²SCAN+rVV10 relaxation of a molecule in the DFT code, with the learned potential PET-MAD choosing the steps (2 atoms): 16 s on 8 vCPUs (AMD EPYC).", "r²SCAN+rVV10 single point of a molecule in the DFT code, with a search for lower electronic states (2 atoms): 18 s on 8 vCPUs (AMD EPYC).", "r²SCAN+rVV10 search for saddles and their ends in the DFT code, with the learned potential PET-MAD choosing the steps, 2 runs (82 atoms): 188 to 1,910 s each on 16 vCPUs (AMD EPYC).", "search for the lowest product with the learned potential PET-MAD and D3(BJ) (82 atoms): 186 s on 16 vCPUs (AMD EPYC).", "rev-vdW-DF2 single point of a molecule in the DFT code, with a search for lower electronic states (2 atoms): 8 s on 8 vCPUs (AMD EPYC).", "RPBE single point of a molecule in the DFT code, with a search for lower electronic states (2 atoms): 5 s on 8 vCPUs (AMD EPYC).", "HSE06-D3(BJ) single point of a molecule in the DFT code, with a search for lower electronic states (2 atoms): 14 s on 8 vCPUs (AMD EPYC).", "ωB97M-V single point of a molecule in the DFT code, with a search for lower electronic states (2 atoms): 33 s on 8 vCPUs (AMD EPYC).", "rev-vdW-DF2 single point, with a search for lower electronic states, 4 runs (80 to 82 atoms): 39 to 118 s each on 16 vCPUs (AMD EPYC, Intel Xeon).", "RPBE single point, with a search for lower electronic states, 4 runs (80 to 82 atoms): 33 to 90 s each on 16 vCPUs (AMD EPYC, Intel Xeon).", "HSE06-D3(BJ) single point, with a search for lower electronic states, 3 runs (80 to 82 atoms): 14 to 15 s each on one H200.", "ωB97M-V single point, with a search for lower electronic states, 3 runs (80 to 82 atoms): 34 to 38 s each on one H200.", "r²SCAN+rVV10 force constants by finite differences in the DFT code, 3 runs (80 to 82 atoms): 776 to 1,055 s each on 16 vCPUs (AMD EPYC 9755, Intel Xeon 6975P-C).", "r²SCAN+rVV10 force constants by finite differences in the DFT code (2 atoms): 20 s on 8 vCPUs (AMD EPYC).", "search for open lines to the bond with the learned potential PET-MAD and D3(BJ) (82 atoms): 419 s on 16 vCPUs (Intel Xeon).", "r²SCAN+rVV10 search for a direct attack in the DFT code, with the learned potential PET-MAD choosing the steps, 2 runs (82 atoms): 154 to 232 s each on 16 vCPUs (AMD EPYC, Intel Xeon).", "search for an intact product with the learned potential PET-MAD and D3(BJ) (82 atoms): 335 s on 16 vCPUs (AMD EPYC).", "HSE06-D3(BJ) single point, with a search for lower electronic states (82 atoms): 274 s on 16 vCPUs (AMD EPYC).", "ωB97M-V single point, with a search for lower electronic states (82 atoms): 1,759 s on 16 vCPUs (Intel Xeon)."]}